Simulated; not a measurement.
{"formula": "TaRuRh2", "space_group": "P4/mmm", "property": "Bader charges", "method": {"name": "r²SCAN, with Bader's analysis of the density", "program": "our DFT code", "known_error": "In our tests on over 100 crystals, our DFT code's and VASP's mean charges of an element differed by 0.01 e in the median, and by about 0.3 e at most, in perchlorates, where our DFT code's match a calculation with all the electrons."}, "notes": ["A Bader charge is not an oxidation state: in a salt it's usually smaller, and in an alloy it also counts how the atoms share the space.", "Our own script averages the atoms' charges, and gives any maximum of the density on a bond between two like atoms of a non-metal or metalloid to those atoms.", "Electrons between the atoms, as in an electride, count as an atom's unless the density has a maximum there.", "The values leave out spin–orbit coupling."], "structure": {"cell": {"a": 3.848, "c": 3.9}, "sites": [["Ta", "1a", 0, 0, 0], ["Ru", "1c", 0.5, 0.5, 0], ["Rh", "2e", 0, 0.5, 0.5]], "relaxed_in": "r²SCAN", "starting_structure": "a calculated one from the Alexandria database"}, "values": {"mean_charges_e": {"Ta": 1.54, "Ru": -0.37, "Rh": -0.58}, "mean_basin_volumes_Å3": {"Ta": 12.1, "Ru": 15.1, "Rh": 15.2}}, "ground_state": {"method": "r²SCAN", "program": "our DFT code", "energy_above_hull_meV_per_atom": 19, "magnetic_order": "none"}, "run_times": {"this_property": ["Our DFT code, r²SCAN single point with Bader charges (4 atoms, 3,456 k-points): 20 s on 4 vCPUs (AMD EPYC)."]}}